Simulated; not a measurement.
{"formula": "SbN2F5", "space_group": "Immm", "property": "Seebeck coefficient against doping and temperature", "of": {"carriers": "electrons"}, "method": {"name": "Boltzmann equation at a constant relaxation time, on r²SCAN's bands with spin–orbit coupling and without rVV10", "program": "The DFT code and BoltzTraP2 26.3.1", "known_error": "In our only tests with gaps over 1 eV in r²SCAN, on three oxides and TiCoSb, whose gaps reach 2.2 eV, it fell short of all 14 measured coefficients, typically by a third."}, "notes": ["BoltzTraP2 interpolated the bands from 132 k-points that symmetry leaves distinct, and misses further points near the edges by about 1 meV.", "Each mass is that of one parabolic band with as many electrons and the same conductivity or Seebeck coefficient.", "The values without an axis are for grains of all orientations side by side.", "While one sign of carrier conducts, the coefficient depends on how the relaxation time changes with energy, and not on its length. The second set of values has scattering in proportion to the density of states, which in doped crystals missed measurements by more, nearly always falling short, and sometimes had the wrong sign.", "The highest power factor is sought among the dopings of 10¹⁷ to 10²¹ per cm³ that give the coefficient the carriers' own sign, and leave the Fermi level within 0.5 eV of the gap.", "Doping only moves the Fermi level in the static crystal's bands, which is crude at 10²¹ per cm³. Phonon drag and polarons are left out, and whether the crystal can be so doped or so heated isn't calculated.", "The remaining notes are on the crystal's structure and ground state.", "The gap of a halide in r²SCAN+rVV10 is typically 25 to 35% too narrow, by our tests."], "caution": "The crystal's structure or ground state is in some doubt; see the notes after the results.", "values": {"net_doping_per_cm3": [1e+18, 1e+19, 1e+20, 1e+21], "seebeck_coefficient_microvolt_per_K": {"300 K": [-539, -342, -160, -50], "600 K": [-636, -438, -246, -94], "900 K": [-693, -495, -300, -128]}, "seebeck_coefficient_with_scattering_by_density_of_states_microvolt_per_K": {"300 K": [-484, -289, -115, -11], "600 K": [-574, -376, -186, -45], "900 K": [-630, -432, -238, -83]}, "seebeck_coefficient_by_axis_microvolt_per_K": {"a": {"300 K": [-543, -346, -165, -58], "600 K": [-646, -448, -257, -109], "900 K": [-710, -512, -317, -146]}, "b": {"300 K": [-535, -338, -155, -36], "600 K": [-622, -424, -230, -66], "900 K": [-666, -468, -272, -88]}, "c": {"300 K": [-534, -338, -155, -36], "600 K": [-621, -423, -230, -66], "900 K": [-666, -468, -271, -87]}}, "conductivity_over_relaxation_time_1e18_per_ohm_m_s": {"300 K": [0.021, 0.21, 2.0, 17], "600 K": [0.019, 0.19, 1.9, 16], "900 K": [0.018, 0.17, 1.7, 15]}, "conductivity_over_relaxation_time_by_axis_1e18_per_ohm_m_s": {"a": {"300 K": [0.035, 0.35, 3.4, 32], "600 K": [0.034, 0.34, 3.3, 32], "900 K": [0.032, 0.32, 3.2, 31]}, "b": {"300 K": [0.012, 0.12, 1.1, 7.9], "600 K": [0.01, 0.1, 0.98, 6.9], "900 K": [0.0084, 0.084, 0.81, 5.9]}, "c": {"300 K": [0.016, 0.16, 1.6, 11], "600 K": [0.014, 0.14, 1.4, 9.6], "900 K": [0.012, 0.12, 1.1, 8.2]}}, "fermi_level_above_the_conduction_band_bottom_eV": {"300 K": [-0.1, -0.04, 0.04, 0.22], "600 K": [-0.25, -0.13, 0.0, 0.2], "900 K": [-0.43, -0.25, -0.07, 0.18]}, "conductivity_mass_in_electron_masses": {"300 K": [1.3, 1.3, 1.4, 1.7], "600 K": [1.5, 1.5, 1.5, 1.8], "900 K": [1.6, 1.6, 1.6, 1.9]}, "seebeck_mass_in_electron_masses": {"300 K": [1.4, 1.4, 1.4, 1.7], "600 K": [1.5, 1.5, 1.5, 1.7], "900 K": [1.6, 1.6, 1.6, 1.6]}, "highest_power_factor_over_relaxation_time_1e10_W_per_m_K2_s": {"300 K": 5.4, "600 K": 15, "900 K": 25}, "doping_at_that_power_factor_per_cm3": {"300 K": 2e+20, "600 K": 5e+20, "900 K": 7e+20}, "seebeck_coefficient_at_that_power_factor_microvolt_per_K": {"300 K": -130, "600 K": -132, "900 K": -150}, "gap_of_these_bands_eV": 5.18}, "structure": {"cell": {"a": 4.052, "b": 7.412, "c": 8.667}, "sites": [["Sb", "2a", 0, 0, 0], ["N", "4h", 0, 0.0738, 0.5], ["F", "2b", 0, 0.5, 0.5], ["F", "8l", 0, 0.1759, 0.1521]], "relaxed_in": "r²SCAN+rVV10", "starting_structure": "a calculated one from the Alexandria database"}, "ground_state": {"method": "r²SCAN+rVV10", "program": "dft", "energy_above_hull_meV_per_atom": 21, "magnetic_order": "none"}, "notes_on_the_results": {"notes": ["The bands have a gap of 5.18 eV, against a gap of 5.17 eV without spin–orbit coupling.", "Within 0.3 eV of their bottom, the conduction bands have minima at Γ (one valley).", "The remaining notes are on the crystal's structure and ground state.", "The crystal's relaxation began in space group C2/m with 8 atoms in the primitive cell, and ended within 0.03 Å of the higher symmetry of space group Immm.", "Learned potentials relaxed some other structures of this formula and put them higher, and DFT didn't calculate them, so one may still be lower."]}, "run_times": {"this_property": ["r²SCAN single point, 2 runs (8 atoms): 7 s (81 k-points) and 12 s (375 k-points) on 4 vCPUs (AMD EPYC).", "r²SCAN single point with band energies, 2 runs (8 atoms, 81 k-points): 8 s (bands at 26 k-points) and 13 s (bands at 102 k-points) on 4 vCPUs (AMD EPYC).", "r²SCAN+SOC single point with band energies, 2 runs (8 atoms, 81 k-points): 9 s (bands at 72 k-points) and 9 s (bands at 100 k-points) on 16 vCPUs (AMD EPYC).", "BoltzTraP2, band interpolation and Boltzmann transport (8 atoms, 10 bands, 132 irreducible k-points): 6 s on 4 vCPUs (AMD EPYC).", "BoltzTraP2, band interpolation and search for valleys (8 atoms, 10 bands, 132 irreducible k-points): 2 s on 4 vCPUs (AMD EPYC).", "Together these used 8.0 vCPU-minutes."]}}